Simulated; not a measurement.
{"formula": "HfTiCu4", "space_group": "Cmmm", "property": "plasma frequency and Fermi velocity", "method": {"name": "r²SCAN", "program": "The DFT code and BoltzTraP2 26.3.1", "known_error": "In our tests on 28 metals, its plasma frequencies missed the measured ones by 13% in the median and were mostly too high, most of all in the magnets Fe and FeSn, at 1.7 and 2.6 times the measured."}, "notes": ["BoltzTraP2 interpolated the bands from 1386 irreducible k-points. The sums over the Fermi surface are at 300 K, without spin–orbit coupling. The plasma frequency is Drude's, unscreened. All electrons are taken to have one mean free path λ, which isn't calculated. Correlations that make electrons heavier are left out.", "These are the figures of the magnetic order that is given, and can change much with that order.", "The remaining notes are on the crystal's structure and ground state.", "r²SCAN can give a metal moments that are too large, or that the real one lacks, and can choose the wrong order."], "structure": {"cell": {"a": 4.527, "b": 8.26, "c": 4.516}, "sites": [["Hf", "2a", 0, 0, 0], ["Ti", "2c", 0.5, 0, 0.5], ["Cu", "4i", 0, 0.3264, 0], ["Cu", "4j", 0, 0.1796, 0.5]], "relaxed_in": "r²SCAN", "starting_structure": "a calculated one from the Alexandria database"}, "values": {"plasma_frequency_eV": 2.99, "rms_fermi_velocity_1e5_m_per_s": 4.22, "resistivity_times_mean_free_path_1e-16_ohm_m2": 23.9, "lowest_plasma_frequency_eV": 1.88, "highest_plasma_frequency_eV": 3.45, "resistivity_times_mean_free_path_along_best_axis_1e-16_ohm_m2": 18.0, "resistivity_times_mean_free_path_along_worst_axis_1e-16_ohm_m2": 62.0}, "ground_state": {"method": "r²SCAN", "program": "dft", "energy_above_hull_meV_per_atom": 43, "magnetic_order": "antiferromagnetic"}, "notes_on_the_results": {"notes": ["The plasma frequency is 3.45 eV along a, 3.39 along c and 1.88 along b, with a root mean square of 2.99. On their own k-mesh, these sums have 0.27 states per eV and atom at the Fermi level.", "The resistivity times λ is 18.0 × 10⁻¹⁶ Ω m² along a, 18.5 along c and 62.0 along b, with a harmonic mean of 23.9."]}, "run_times": {"this_property": ["r²SCAN single point with band energies, 11 runs (12 atoms, 512 k-points, spin-polarised): from 22 s (bands at 90 k-points) to 49 s (bands at 320 k-points) on 16 vCPUs (AMD EPYC), summing to 6.8 min.", "BoltzTraP2, band interpolation and Boltzmann transport, 4 runs (12 atoms, 16 bands): from 6 s (210 irreducible k-points) to 16 s (1,386 irreducible k-points) on 4 vCPUs (AMD EPYC), summing to 35 s.", "Together these used 1.9 vCPU-hours."]}}